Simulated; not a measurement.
{"series": "Ru(Cp)* (Cp is cyclopentadienyl, C5H5), on the clean faces of conductors", "what_changes": "the face", "about": "These values are gathered from the members' own records, and the series may have further members that aren't given here. A pair of members is compared in the methods that have both. The methods disagree on it if two put it in opposite orders, each by more than any stated margin, and it's otherwise too close to tell if one is within that margin. Signs are counted likewise. A percentage is null where the mean size is within the margin. Agreement between methods doesn't show that they're right.", "quantities": [{"quantity": "the energy of Ru(solid) + 5 CH4(g) → Ru(Cp)* + 7.5 H2(g), in eV", "methods_and_checks": ["Plane-wave PAW DFT. rev-vdW-DF2 made the structures and vibrations, from starts that learned potentials proposed, and r²SCAN+rVV10, optB88-vdW and RPBE are single points on those structures. optB88-vdW is close kin to rev-vdW-DF2, so their agreement shows little, and RPBE has no dispersion, so it binds large fragments too weakly. A star marks what is adsorbed. Each fragment is alone in its cell on a clean face, where a film that grows is crowded and rough. Energies are electronic, with no zero-point energy unless they say so. Against 9 binding energies of H, O and small molecules on Ru, Rh and Ir, derived from measurements, the mean absolute error was 0.33 eV (29% of the mean size) in rev-vdW-DF2, 0.49 (43%) in r²SCAN+rVV10, 0.33 (29%) in optB88-vdW and 0.29 (25%) in RPBE. In rev-vdW-DF2, all of them were too strong. RPBE's error is mostly that of NH₃ and two alkanes, which it binds too weakly or not at all. In rev-vdW-DF2, 7 differences between them of over 0.2 eV (0.61 on average) were 25% off, and 100% had the right sign. So rev-vdW-DF2 missed our pass mark (0.2 eV and 25%, with differences under 50% off and 85% right in sign). Trends between faces are barely tested. No measured case had a halogen, a precursor or a large ligand, or was on Mo or a compound. In all 26 whole reactions that were checked against tabulated enthalpies (of metal halides, carbonyls and RuO₄), all four methods put the way from the gaseous precursor to the film too far uphill, by a mean 1.6 to 1.9 eV a molecule (47% to 57% of the mean size). Their spread doesn't show this error, and how it's shared among the steps is unknown."], "members": [{"member": "CsCl-type RuSi(110)", "rev-vdW-DF2": 5.36, "r²SCAN+rVV10": 5.89, "optB88-vdW": 5.32, "RPBE": 6.5}, {"member": "Ru(0001)", "rev-vdW-DF2": 4.95, "r²SCAN+rVV10": 5.45, "optB88-vdW": 4.89, "RPBE": 6.16}, {"member": "Ru(10-11)", "rev-vdW-DF2": 4.3, "r²SCAN+rVV10": 4.79, "optB88-vdW": 4.25, "RPBE": 5.54}, {"member": "Ru(10-15)", "note": "It has a ring that lies on the slab, and holds its Ru by only one carbon, so it's well on the way to splitting.", "rev-vdW-DF2": 3.43, "r²SCAN+rVV10": 3.86, "optB88-vdW": 3.49, "RPBE": 5.11}, {"member": "RuAl(100)", "rev-vdW-DF2": 4.78, "r²SCAN+rVV10": 5.6, "optB88-vdW": 4.68, "RPBE": 5.67}, {"member": "RuAl(110)", "rev-vdW-DF2": 4.9, "r²SCAN+rVV10": 5.46, "optB88-vdW": 4.86, "RPBE": 6.06}], "agreement": {"margin": 0.05, "all methods but RPBE": {"on_each_member's_sign": {"agree": 6, "disagree": 0}, "on_each_pair's_order": {"agree": 12, "disagree": 2, "too_close_to_tell": 1}}, "all methods": {"on_each_member's_sign": {"agree": 6, "disagree": 0}, "on_each_pair's_order": {"agree": 12, "disagree": 2, "too_close_to_tell": 1}}, "r²SCAN+rVV10 against rev-vdW-DF2": {"on_each_member's_sign": {"agree": 6, "disagree": 0}, "on_each_pair's_order": {"agree": 12, "disagree": 2, "too_close_to_tell": 1}, "mean_difference": 0.555, "mean_absolute_difference_as_percent_of_the_mean_size": 12.0, "mean_absolute_difference_in_changes_between_members_as_percent_of_their_mean_size": 18.7}, "optB88-vdW against rev-vdW-DF2": {"on_each_member's_sign": {"agree": 6, "disagree": 0}, "on_each_pair's_order": {"agree": 14, "disagree": 0, "too_close_to_tell": 1}, "mean_difference": -0.0383, "mean_absolute_difference_as_percent_of_the_mean_size": 1.3, "mean_absolute_difference_in_changes_between_members_as_percent_of_their_mean_size": 7.4}, "RPBE against rev-vdW-DF2": {"on_each_member's_sign": {"agree": 6, "disagree": 0}, "on_each_pair's_order": {"agree": 14, "disagree": 0, "too_close_to_tell": 1}, "mean_difference": 1.22, "mean_absolute_difference_as_percent_of_the_mean_size": 26.4, "mean_absolute_difference_in_changes_between_members_as_percent_of_their_mean_size": 36.7}}}]}